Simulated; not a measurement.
{"formula": "Ta8Rh", "space_group": "I4/mmm", "property": "electron–phonon coupling and superconductivity", "method": {"name": "Harmonic phonons and their coupling to the electrons by linear response in r²SCAN, without spin–orbit coupling, and then the isotropic Eliashberg equations, with an assumed μ* of 0.13, the conventional value (arXiv:cond-mat/9604124), which we take at the phonons' root mean square energy", "program": "dft", "known_error": "In our tests on 39 superconductors it gave 0.3 to 5.5 times the measured transition temperature, and typically 1.3 times, on 20 its λ was typically 1.5 times the value inferred from experiment, and a few metals that hardly superconduct, or don't, got transitions of up to 12 K."}, "notes": ["The mesh of phonons stands for a supercell 17 Å wide. The electrons' smearing of 0.4 eV, with which the phonons were calculated, can hide a weak charge-density wave. For the sums over the Fermi surface, the phonons and their coupling were interpolated onto a much denser mesh.", "Spin–orbit coupling is left out, which may matter with Ta.", "Our own script gets the gap at 0 K, which is Δ and not 2Δ, from the isotropic transition by Mitrović's fit, the coherence length from that gap, and the penetration depth from λ and the plasma energy, as means over directions for a crystal without defects."], "values": {"electron_phonon_coupling_lambda": 0.53, "lambda_by_the_element_that_moves": {"Ta": 0.47, "Rh": 0.06}, "three_lowest_branches_share_of_lambda_percent": 22, "most_strongly_coupled_share_of_the_zone_that_gives_half_of_lambda_percent": 46, "superconducting_temperature_K": 1.3, "superconducting_temperature_at_other_mu_star_K": {"0.10": 2.2, "0.16": 0.73}, "superconducting_temperature_anisotropic_K": 1.4, "superconducting_temperature_by_mcmillans_formula_K": 1.5, "superconducting_temperature_by_allen_and_dynes_formula_K": 1.5, "superconducting_gap_meV": 0.2, "gap_spread_percent": 43, "london_penetration_depth_nm": 48, "coherence_length_nm": 320, "sommerfeld_coefficient_with_phonon_enhancement_mJ_per_K2_per_mol_of_formula_units": 25, "states_of_both_spins_at_fermi_level_per_eV_per_atom": 0.77, "plasma_energy_eV": 5.1, "root_mean_square_fermi_speed_1e6_m_per_s": 0.48, "coupling_weighted_logarithmic_mean_phonon_energy_meV": 14, "coupling_weighted_root_mean_square_phonon_energy_meV": 16, "lambda_times_mean_square_phonon_energy_meV2": 130, "phonon_energy_below_which_half_of_lambda_lies_meV": 15, "highest_phonon_energy_meV": 24}, "structure": {"cell": {"a": 9.713, "c": 3.33}, "sites": [["Ta", "8h", 0.335, 0.335, 0], ["Ta", "8i", 0.3322, 0, 0], ["Rh", "2a", 0, 0, 0]], "relaxed_in": "r²SCAN", "starting_structure": "a calculated one from the Alexandria database"}, "ground_state": {"method": "r²SCAN", "program": "dft", "energy_above_hull_meV_per_atom": 2, "magnetic_order": "none"}, "notes_on_the_results": {"notes": ["The anisotropic transition temperature is from equations that let the gap vary over the Fermi surface, and follow the density of states away from the Fermi level. At a quarter of that temperature, the middle 90% of the states at the Fermi level have gaps of 0.16 to 0.25 meV, a spread of 43% of their mean.", "With an eighth of the points on the mesh for the Fermi surface, λ comes out within 1%, and the transition within 0.1 K. The full mesh's density of states is within 3% of the converged one. The phonons' own mesh wasn't refined."]}, "run_times": {"this_property": ["r²SCAN single point, 2 runs (9 atoms): 7 s (81 k-points) and 18 s (648 k-points) on 4 vCPUs (Intel Xeon).", "r²SCAN relaxation (9 atoms, 375 k-points, 3 steps): 9 s on 16 vCPUs (Intel Xeon).", "r²SCAN DFPT electron–phonon coupling with its ground state, Boltzmann resistivity and Eliashberg equations (9 atoms, 192 k-points, 24-point q-mesh, 3,000-point fine k- and q-mesh): 12 min on 60 vCPUs (Intel Xeon).", "Together these used 12 vCPU-hours."]}}